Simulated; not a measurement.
{"formula": "Sr2GeO4", "space_group": "P2_1/c", "property": "dielectric response", "method": {"name": "r²SCAN perturbation theory, at 0 K", "program": "dft", "known_error": "In our tests against measurements, in r²SCAN, electronic permittivities of main-group and closed-shell compounds were typically 4% too high (65 crystals), and static ones under 20 were 4% off (85, mostly measured at room temperature)."}, "notes": ["The indices and the reflectance, at normal incidence, hold well below the gap and above the vibrations, and the polarisability is by Clausius and Mossotti's relation. A single permittivity is a mean over directions, and the single index and the reflectance follow from the mean electronic permittivity. The principal indices are listed lowest first, and the birefringence is their spread.", "Tensors have x along a and y in the plane of a and b, and a Born tensor is that of the atom at its site's listed position, with a row for each direction of the field. An element's sites are numbered in the structure's order.", "The listed frequencies are harmonic, at Γ and transverse, with each degenerate set given once. Stability away from Γ wasn't calculated.", "The remaining notes are on the crystal's structure and ground state.", "The gap in r²SCAN is typically 20 to 30% too narrow, by our tests."], "values": {"static_permittivity": 12.2, "electronic_permittivity": 3.22, "ionic_permittivity": 8.94, "refractive_index": 1.79, "principal_refractive_indices": [1.777, 1.796, 1.811], "birefringence": 0.034, "reflectance_below_the_gap": 0.081, "electronic_polarisability_Å3_per_formula_unit": 10.6, "static_permittivity_tensor": [[12.7, 0, -1.0], [0, 11.3, 0], [-1.0, 0, 12.5]], "electronic_permittivity_tensor": [[3.22, 0, 0.02], [0, 3.28, 0], [0.02, 0, 3.17]], "born_charges_e": [{"site": "Sr1", "mean": 2.52, "tensor": [[2.48, -0.09, -0.1], [0.04, 2.41, -0.04], [0.03, -0.14, 2.68]]}, {"site": "Sr2", "mean": 2.49, "tensor": [[2.42, 0.07, 0.07], [0.04, 2.79, 0.02], [-0.03, 0.07, 2.27]]}, {"site": "Ge", "mean": 2.92, "tensor": [[3.03, -0.04, 0.08], [0, 3.0, 0.01], [0.09, -0.01, 2.74]]}, {"site": "O1", "mean": -1.99, "tensor": [[-2.3, -0.29, 0.22], [-0.25, -1.95, 0.13], [0.27, 0.13, -1.73]]}, {"site": "O2", "mean": -2.0, "tensor": [[-1.84, 0.11, 0.12], [0.08, -1.88, -0.3], [0.05, -0.31, -2.27]]}, {"site": "O3", "mean": -1.96, "tensor": [[-1.55, 0.13, 0.03], [0.15, -2.68, 0.13], [0.05, 0.1, -1.65]]}, {"site": "O4", "mean": -1.99, "tensor": [[-2.23, -0.1, -0.42], [-0.06, -1.68, -0.11], [-0.46, -0.02, -2.05]]}], "infrared_active_frequencies_cm-1": [72, 75, 93, 105, 123, 128, 133, 136, 141, 147, 152, 163, 165, 182, 183, 190, 192, 209, 212, 227, 233, 293, 309, 315, 334, 343, 346, 363, 363, 397, 412, 683, 701, 709, 723, 739, 756, 793, 800], "permittivity_that_each_adds": [0.01, 0.06, 0.01, 0.26, 1.63, 0.0, 0.21, 0.06, 1.32, 0.07, 0.26, 0.13, 0.08, 0.05, 0.68, 1.52, 0.54, 0.03, 0.18, 0.02, 0.0, 0.02, 0.0, 0.02, 0.42, 0.14, 0.16, 0.21, 0.3, 0.02, 0.01, 0.16, 0.0, 0.15, 0.08, 0.03, 0.02, 0.07, 0.0], "other_optical_frequencies_cm-1": [66, 84, 98, 103, 108, 109, 113, 114, 123, 127, 134, 137, 158, 168, 177, 182, 190, 198, 200, 205, 208, 217, 237, 241, 293, 325, 342, 343, 370, 391, 394, 396, 398, 421, 668, 682, 711, 717, 745, 760, 780, 782], "highest_polar_longitudinal_frequency_cm-1": 841}, "structure": {"cell": {"a": 5.844, "b": 7.218, "c": 11.096, "beta": 116.92}, "sites": [["Sr", "4e", 0.0193, 0.0028, 0.3002], ["Sr", "4e", 0.2994, 0.6535, 0.571], ["Ge", "4e", 0.347, 0.217, 0.5821], ["O", "4e", 0.1437, 0.1693, 0.138], ["O", "4e", 0.2653, 0.1709, 0.9253], ["O", "4e", 0.2753, 0.5176, 0.061], ["O", "4e", 0.3269, 0.7472, 0.3081]], "relaxed_in": "r²SCAN", "starting_structure": "a calculated one from the Materials Project"}, "ground_state": {"method": "r²SCAN", "program": "dft", "energy_above_hull_meV_per_atom": 0, "magnetic_order": "none"}, "notes_on_the_results": {"notes": ["Of the 8.94 that the ions add to the mean permittivity, 1.63 comes from the vibration at 123 cm⁻¹ (kinetic energy 61% Sr, 26% O and 13% Ge), 1.52 from that at 190 cm⁻¹ (48% Sr, 33% O and 19% Ge) and 1.32 from that at 141 cm⁻¹ (51% O, 39% Sr and 10% Ge). The lowest vibration that adds 0.1 or more is at 105 cm⁻¹ (84% Sr), and adds 0.26. The polar vibrations' mean frequency, weighted by what each adds and taken over inverse squares, is 163 cm⁻¹.", "The lowest optical vibration's kinetic energy is 69% Sr, 19% O and 12% Ge, and the highest one's 91% O.", "The structure's symmetry forbids piezoelectricity."]}, "run_times": {"this_property": ["r²SCAN DFPT Γ-point phonons, permittivity and Born charges with their ground state (28 atoms, 24 k-points, 96-point k-mesh for the field's response in a reduced basis): 8.6 min on 16 vCPUs (AMD EPYC)."]}}